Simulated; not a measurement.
{"fragment": "Rh", "formula": "Rh", "covered_by": "PF3*, 3 in the cell, or 3.0 a nm²", "face": "Rh(111)", "about": "Part of a network of reactions for the thermal atomic layer deposition of Rh on itself. The slab was cut from the crystal at rev-vdW-DF2's lattice (a = 3.811 Å), and is 6.6 Å thick, with its lowest 50% of atoms held. In rev-vdW-DF2's tests of this slab with Cl, CO and an adatom, a finer k-mesh than the energies' moved an energy of adsorption by up to 0.01 eV (0.6%), a wider cell (where the site was the same) by 0.04 eV (2.1%), and more held layers by 0.06 eV (3.0%), where the percentages are of those energies' mean size. The clean slab has no moment in rev-vdW-DF2, but r²SCAN+rVV10 has a magnetic state that is 3 meV an atom lower, which isn't used.", "method": "Plane-wave PAW DFT in our DFT code. rev-vdW-DF2 made the structures and vibrations, from starts that learned potentials proposed, and r²SCAN+rVV10, optB88-vdW and RPBE are single points on those structures. optB88-vdW is close kin to rev-vdW-DF2, so their agreement shows little. RPBE has no dispersion, so it binds large fragments too weakly, to the slab and to each other. A star marks what is adsorbed. Energies are electronic, with no zero-point energy unless they say so. PET-MAD ran with D3 dispersion. The slab is Rh64, with its lowest 32 atoms held, in a cell of 1.01 nm² by 22.5 Å, with a dipole correction. Its k-mesh is 2×2 shifted for structures and 3×3 shifted for energies, which are extrapolated from a Gaussian smearing of 0.2 eV. Each energy had a search for lower electronic states. rev-vdW-DF2's also tested for a magnet, and the other methods have spin only where it found one. In a bond or a structure the slab's atoms are marked (s) and the layer's (l), and z is from the slab's highest atom under the layer alone. Atoms count as bonded within 1.22 times the sum of their covalent radii plus 0.1 Å, and hollows of different stacking aren't told apart. Wavenumbers are with the slab held still, so by the reduced mass the stretch of a bond to one of its atoms is too low, by up to about half where that atom is much the lighter. The layer is held still too, so the stretch of a heavy atom's bond to one of its light atoms can be several times too low. The layer's copies are spectators, and whatever the equation names is added to them. Every structure has that same count, which stay whole on the slab but are arranged anew, and its energy is taken against the layer alone, as its own search arranged it, which needn't be the lowest way. What is added can squeeze the spectators into the rest of a small cell, which can cost more than on a wide face at this coverage. Only a metal atom that is added, bare or in a complex, may bond to spectators, and not if one of its ligands is their like. Any other bond to one counts as another species, and so as another step. Whether such a layer would form, or last at a process's temperature, isn't tested here.", "the_layer_alone_in_rev-vdW-DF2": {"copies_by_their_bonds": {"P to 1 Rh": 3}}, "known_errors": ["Against 9 binding energies of H, O and small molecules on Ru, Rh and Ir, derived from measurements, the mean absolute error was 0.33 eV (29% of the mean size) in rev-vdW-DF2, 0.49 (43%) in r²SCAN+rVV10, 0.33 (29%) in optB88-vdW and 0.29 (25%) in RPBE. In rev-vdW-DF2, all of them were too strong. RPBE's error is mostly that of NH₃ and two alkanes, which it binds too weakly or not at all. In rev-vdW-DF2, 7 differences between them of over 0.2 eV (0.61 on average) were 25% off, and 100% had the right sign. So rev-vdW-DF2 missed our pass mark (0.2 eV and 25%, with differences under 50% off and 85% right in sign). Trends between faces are barely tested. No measured case had a halogen, a precursor or a large ligand, or was on Mo or a compound.", "That check is of clean faces. Among spectators only two values were checked, water's binding among O on Ru and CO's barrier to burning among O on Rh (with 0.44 of a layer, against the measured 0.5), and the mean absolute error was 0.18 eV (20% of the mean size) in rev-vdW-DF2, 0.33 (37%) in r²SCAN+rVV10, 0.18 (21%) in optB88-vdW and 0.27 (30%) in RPBE. These are too few for a pass.", "A lower arrangement may exist. A fragment that is no step's reactant has seldom had such a start.", "Of 161 random states and tops on covered faces, a search twice as long from another seed found one lower by over 0.1 eV for 29 (18%), by 1.12 eV at most, and only a higher one for 25. It found one for 1 of the 2 that had none.", "In 14 random cases with no spin in the narrower cells, VASP's r²SCAN+rVV10 gave the saddles' heights over their two ends within 0.008 eV of this program's on average (1.0% of their mean size), and 0.04 eV at worst."], "search": "The learned potential PET-MAD relaxed 72 starts, and then 32 changes to the lowest. Another learned potential relaxed the lowest again. DFT relaxed 5 of the proposed structures.", "reaction": "Rh(solid) → Rh*", "its_energy_eV": {"covered": {"rev-vdW-DF2": 1.54, "r²SCAN+rVV10": 1.55, "optB88-vdW": 1.46, "RPBE": 1.51, "range": "0.09 eV, 6% of their mean size (0.09 eV without RPBE)", "signs": "agree"}, "clean": {"rev-vdW-DF2": 1.55, "r²SCAN+rVV10": 1.62, "optB88-vdW": 1.47, "RPBE": 1.36}}, "rise_from_the_clean_face_eV": {"rev-vdW-DF2": 0.0, "r²SCAN+rVV10": -0.07, "optB88-vdW": -0.01, "RPBE": 0.15, "range": "0.22 eV, of values near zero (0.07 eV without RPBE)", "signs": "differ, but only by RPBE's"}, "in_rev-vdW-DF2": {"bonded": "Rh to 3 Rh", "bonded_on_the_clean_face": "Rh to 3 Rh", "bonds_to_the_slab_Å": {"Rh1–Rh(s)": [2.43, 2.47, 2.49]}, "bader_charge_e": 0.12, "work_function_eV": {"the_layer_alone": 5.61, "with_it": 5.32}, "wavenumbers_cm-1": "87 111 191", "to_the_nearest_spectators_Å": ["Rh1–F(l) 2.51", "Rh1–F(l) 4.54", "Rh1–F(l) 4.86"], "structure_Å": "Rh1 0.00 0.00 1.70; Rh(s) -1.48 -0.79 -0.14; Rh(s) -0.09 1.63 -0.15; Rh(s) 1.35 -0.82 -0.15; F(l) -1.71 1.20 3.09; F(l) -0.76 -4.29 2.95; F(l) 4.22 -2.10 2.88"}, "run_times": ["a search for a fragment's layers with the learned potential PET-MAD (96 atoms): 1,648 s on 16 vCPUs (AMD EPYC).", "anneals by molecular dynamics, and relaxations with a learned potential, and not DFT (76 atoms): 96 s on one shared H100.", "relaxations with a learned potential, and not DFT, 2 runs (76 to 77 atoms): 1 to 2 s each on one shared H100.", "rev-vdW-DF2 relaxation of a slab in our DFT code, 10 runs (76 to 77 atoms): 60 to 208 s each on 16 vCPUs (AMD EPYC, Intel Xeon).", "rev-vdW-DF2 single point on a slab in our DFT code, with a search for lower electronic states, 3 runs (76 to 77 atoms): 48 to 976 s each on 16 vCPUs (AMD EPYC, Intel Xeon).", "a search for a fragment's poses with the learned potential PET-MAD (65 atoms): 33 s on 16 vCPUs (AMD EPYC).", "a search for a fragment's poses among spectators with the learned potential PET-MAD (77 atoms): 335 s on 16 vCPUs (Intel Xeon).", "r²SCAN+rVV10 single point on a slab in our DFT code, with a search for lower electronic states, 2 runs (76 to 77 atoms): 117 to 161 s each on 16 vCPUs (AMD EPYC).", "optB88-vdW single point on a slab in our DFT code, with a search for lower electronic states, 2 runs (76 to 77 atoms): 39 to 154 s each on 16 vCPUs (AMD EPYC, Intel Xeon).", "RPBE single point on a slab in our DFT code, with a search for lower electronic states, 2 runs (76 to 77 atoms): 44 to 53 s each on 16 vCPUs (AMD EPYC, Intel Xeon).", "rev-vdW-DF2 force constants of an adsorbate by finite differences in our DFT code (77 atoms): 86 s on 16 vCPUs (AMD EPYC)."]}